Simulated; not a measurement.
{"formula": "Y3MgCo8", "space_group": "R3m", "property": "Bader charges", "method": {"name": "r²SCAN, with Bader's analysis of the density", "program": "our DFT code", "known_error": "In our tests on over 100 crystals, our DFT code's and VASP's mean charges of an element differed by 0.01 e in the median, and by about 0.3 e at most, in perchlorates, where our DFT code's match a calculation with all the electrons."}, "notes": ["Sites are numbered by element in the order of the structure's list, and are given only where an element's atoms differ by 0.05 e or more.", "A Bader charge is not an oxidation state: in a salt it's usually smaller, and in an alloy it also counts how the atoms share the space.", "Our own script averages the atoms' charges, and gives any maximum of the density on a bond between two like atoms of a non-metal or metalloid to those atoms.", "Electrons between the atoms, as in an electride, count as an atom's unless the density has a maximum there.", "The remaining notes are on the crystal's structure and ground state.", "r²SCAN puts the magnetic metals Cr, Fe and Co too low in energy beside many of their compounds, so one that has been made can seem unstable, most of all where that element is among its competing phases.", "r²SCAN can give a metal moments that are too large, or that the real one lacks, and can choose the wrong order."], "values": {"mean_charges_e": {"Y": 1.47, "Mg": 1.53, "Co": -0.74}, "charges_of_unlike_sites_e": {"Co1": -0.77, "Co2": -0.72, "Co3": -0.75, "Co4": -0.74}, "mean_basin_volumes_Å3": {"Y": 14.5, "Mg": 6.0, "Co": 16.3}}, "structure": {"cell": {"a": 5.026, "c": 24.683}, "sites": [["Y", "3a", 0, 0, 0], ["Y", "3a", 0, 0, 0.1285], ["Y", "3a", 0, 0, 0.5075], ["Mg", "3a", 0, 0, 0.629], ["Co", "3a", 0, 0, 0.3118], ["Co", "3a", 0, 0, 0.816], ["Co", "9b", 0.1624, 0.8376, 0.9004], ["Co", "9b", 0.167, 0.833, 0.3968]], "relaxed_in": "r²SCAN", "starting_structure": "a calculated one from the Alexandria database"}, "ground_state": {"method": "r²SCAN", "program": "our DFT code", "energy_above_hull_meV_per_atom": 50, "magnetic_order": "ferromagnetic"}, "run_times": {"this_property": ["Our DFT code, r²SCAN single point with Bader charges (12 atoms, 512 k-points, spin-polarised): 72 s on 16 vCPUs (AMD EPYC)."]}}